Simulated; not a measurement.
{"formula": "C18H12CuIN6S2", "space_group": "P-1", "property": "relaxed structure and formation energy", "method": {"name": "r²SCAN+rVV10", "program": "dft", "known_error": "On molecular and organic crystals with hydrogen in our tests, none with a Hubbard U, it put 14 formation energies 0.1 eV per atom below their measured enthalpies, and made volumes 5% too small, on average. Its competing phases and elements may have used any of our builds. Put on one zero, their energies agreed within 0.13 meV per atom in nine of ten, but about one magnetic run in fifty ended in another state."}, "notes": ["The values with spin–orbit coupling rest on a further run, with no atom moved. All the others leave it out.", "The hull is built from a list of measured and predicted phases of these elements, in the same method. Most of those were relaxed by a learned potential and then loosely by DFT, which in a few left the potential's cell as it was.", "In our tests the cohesive energies of 22 transition metals missed by 0.4 eV per atom on average, and a compound carries its elements' errors in proportion.", "The formation energy leaves out zero-point energy, which matters with so much hydrogen.", "An organic compound can lie far above the hull and still keep, since its bonds change only over high barriers.", "The groups are judged by their atoms' distances, and leave out bonds to metals.", "A label such as C1 counts that element's sites, in the structure's order.", "The formation energy is relative to fcc Cu, graphite, N₂ molecules, H₂ molecules, orthorhombic S₈ and solid I₂.", "Our list of phases has no other structure of this formula, so none was compared.", "r²SCAN binds monovalent Cu in halides too weakly against divalent Cu and the metal, by 0.3 to 0.5 eV for each Cu atom in our tests against measurement. So it makes the real CuCl, CuBr and CuI unstable, and halides with less Cu too stable.", "r²SCAN+rVV10 puts Cu's and Ag's filled d levels too high, so such a compound's gap is typically 0.6 to 1.1 eV too narrow, and can close."], "values": {"formation_energy_eV_per_atom": 0.052, "energy_above_hull_meV_per_atom": 252, "cohesive_energy_eV_per_atom": 5.13, "band_gap_eV": 0.98, "gap_is_direct": false, "least_direct_gap_eV": 0.99, "density_g_per_cm3": 1.93, "volume_Å3_per_atom": 12.17, "magnetic_order": "none", "formation_energy_with_spin_orbit_eV_per_atom": 0.052, "band_gap_with_spin_orbit_eV": 0.95, "least_direct_gap_with_spin_orbit_eV": 0.97, "covalent_groups_of_non_metals_per_formula_unit": {"C18H12N6S2": 1}, "dimensions_of_bonding": 1, "is_polar": false, "nearest_neighbours_Å": {"C–H": 1.08, "C–N": 1.32, "C–C": 1.38, "C–S": 1.77, "Cu–N": 1.99, "Cu–I": 2.65}, "neighbours": {"Cu": "2 N at 1.99 and 2.00 Å (119° apart), 1 Cu at 2.62 Å and 2 I at 2.65 Å [CuN₂I₂ tetrahedron, angles 103 to 121°]", "C1, C2, C6, C8, C15 and C16": "1 H at 1.08 to 1.09 Å, 1 N at 1.33 to 1.35 Å and 1 C at 1.38 to 1.39 Å (N–C–C 122 to 124°)", "C3, C4, C5, C12, C17 and C18": "1 H at 1.08 Å and 2 C at 1.38 to 1.40 Å (C–C–C 117 to 120°)", "C7 and C13": "3 C at 1.39 to 1.47 Å", "C9 and C10": "1 N at 1.34 Å and 2 C at 1.39 to 1.47 Å", "C11 and C14": "2 N at 1.32 to 1.33 Å (128 to 129° apart) and 1 S at 1.77 to 1.78 Å", "N1 and N3": "2 C at 1.34 to 1.35 Å (118° apart) and 1 Cu at 1.99 to 2.00 Å", "N2, N4, N5 and N6": "2 C at 1.32 to 1.34 Å (115 to 117° apart)", "H1, H2, H3, H4, H5, H6, H7, H8, H9, H10, H11 and H12": "1 C at 1.08 to 1.09 Å", "S1 and S2": "1 C at 1.77 to 1.78 Å and 1 S at 2.02 Å (C–S–S 104 to 105°)", "I": "2 Cu at 2.65 Å (59° apart)"}, "shortest_distances_of_other_pairs_Å": {"Cu–C": 2.91}, "lowest_mixture_of_other_formulas": [{"formula": "C", "share_of_atoms": 0.4}, {"formula": "C3H6N6", "space_group": "P2_1/c", "share_of_atoms": 0.25, "formation_energy_eV_per_atom": -0.23}, {"formula": "NH4I", "space_group": "P4/nmm", "share_of_atoms": 0.15, "formation_energy_eV_per_atom": -0.499, "structure_is_from": "the Materials Project"}, {"formula": "(NH4)2S", "space_group": "Fm-3m", "share_of_atoms": 0.103, "formation_energy_eV_per_atom": -0.377, "structure_is_from": "OQMD"}, {"formula": "CuS", "space_group": "R-3m", "share_of_atoms": 0.05, "formation_energy_eV_per_atom": -0.291, "structure_is_from": "our own calculations"}, {"formula": "(NH4)2S5", "space_group": "P2_1/c", "share_of_atoms": 0.047, "formation_energy_eV_per_atom": -0.3, "structure_is_from": "the Materials Project"}], "energy_above_that_mixture_meV_per_atom": 252}, "structure": {"cell": {"a": 8.398, "b": 10.652, "c": 11.77, "alpha": 99.32, "beta": 107.79, "gamma": 96.82}, "sites": [["Cu", "2i", 0.1124, 0.074, 0.0987], ["C", "2i", 0.051, 0.3199, 0.2124], ["C", "2i", 0.0588, 0.6837, 0.5091], ["C", "2i", 0.0581, 0.4522, 0.2405], ["C", "2i", 0.1016, 0.7653, 0.4384], ["C", "2i", 0.1297, 0.5301, 0.1788], ["C", "2i", 0.1847, 0.339, 0.0708], ["C", "2i", 0.1944, 0.4727, 0.0913], ["C", "2i", 0.2245, 0.9216, 0.2847], ["C", "2i", 0.2686, 0.7793, 0.4366], ["C", "2i", 0.2703, 0.5465, 0.0195], ["C", "2i", 0.3228, 0.639, 0.5645], ["C", "2i", 0.3208, 0.6805, 0.051], ["C", "2i", 0.3334, 0.8642, 0.3673], ["C", "2i", 0.3564, 0.5455, 0.8546], ["C", "2i", 0.3895, 0.7388, 0.9754], ["C", "2i", 0.4449, 0.0276, 0.2391], ["C", "2i", 0.4378, 0.0268, 0.6816], ["C", "2i", 0.4931, 0.1098, 0.6168], ["N", "2i", 0.1142, 0.2634, 0.1292], ["N", "2i", 0.1685, 0.6197, 0.5737], ["N", "2i", 0.2773, 0.0013, 0.2209], ["N", "2i", 0.2906, 0.4783, 0.9201], ["N", "2i", 0.3793, 0.7148, 0.5004], ["N", "2i", 0.4067, 0.672, 0.8746], ["H", "2i", -0.0102, 0.2551, 0.2549], ["H", "2i", 0.002, 0.4914, 0.307], ["H", "2i", 0.008, 0.815, 0.3875], ["H", "2i", 0.0691, 0.3323, 0.4864], ["H", "2i", 0.088, 0.9031, 0.2653], ["H", "2i", 0.1296, 0.6332, 0.1955], ["H", "2i", 0.2346, 0.2912, 0.0042], ["H", "2i", 0.3102, 0.738, 0.1321], ["H", "2i", 0.3048, 0.0034, 0.6722], ["H", "2i", 0.4318, 0.8425, 0.9955], ["H", "2i", 0.406, 0.1538, 0.5535], ["H", "2i", 0.4843, 0.0941, 0.1879], ["S", "2i", 0.3675, 0.4424, 0.7228], ["S", "2i", 0.4843, 0.5615, 0.6441], ["I", "2i", 0.1903, 0.022, 0.8961]], "relaxed_in": "r²SCAN+rVV10", "before_relaxation": {"source": "a measured one from the Crystallography Open Database", "space_group": "P-1", "cell": {"a": 8.556, "b": 10.77, "c": 11.905, "alpha": 98.11, "beta": 107.19, "gamma": 96.45}, "sites": [["Cu", "2i", 0.1113, 0.0761, 0.0967], ["C", "2i", 0.0581, 0.3228, 0.2117], ["C", "2i", 0.0629, 0.6853, 0.5067], ["C", "2i", 0.0654, 0.4517, 0.238], ["C", "2i", 0.1064, 0.7669, 0.4375], ["C", "2i", 0.1361, 0.5281, 0.1776], ["C", "2i", 0.1858, 0.3426, 0.0705], ["C", "2i", 0.1979, 0.4742, 0.09], ["C", "2i", 0.2299, 0.9267, 0.2875], ["C", "2i", 0.2698, 0.7813, 0.4362], ["C", "2i", 0.2716, 0.5477, 0.0183], ["C", "2i", 0.3203, 0.6434, 0.5643], ["C", "2i", 0.3225, 0.6787, 0.0466], ["C", "2i", 0.3329, 0.8659, 0.3664], ["C", "2i", 0.3545, 0.5487, 0.8534], ["C", "2i", 0.3885, 0.7364, 0.9719], ["C", "2i", 0.4446, 0.0264, 0.2396], ["C", "2i", 0.4455, 0.0301, 0.6864], ["C", "2i", 0.4989, 0.1112, 0.6209], ["N", "2i", 0.1185, 0.2678, 0.1296], ["N", "2i", 0.1688, 0.6223, 0.5723], ["N", "2i", 0.2809, 0.0053, 0.2235], ["N", "2i", 0.2906, 0.4818, 0.9191], ["N", "2i", 0.3765, 0.718, 0.5001], ["N", "2i", 0.4052, 0.6733, 0.8729], ["H", "2i", 0.0091, 0.2716, 0.2528], ["H", "2i", 0.0228, 0.487, 0.2963], ["H", "2i", 0.0296, 0.8106, 0.3933], ["H", "2i", 0.0461, 0.3261, 0.4925], ["H", "2i", 0.1173, 0.912, 0.2783], ["H", "2i", 0.1428, 0.6158, 0.1951], ["H", "2i", 0.2272, 0.3045, 0.0127], ["H", "2i", 0.3117, 0.7261, 0.1148], ["H", "2i", 0.3337, 0.0141, 0.6796], ["H", "2i", 0.4234, 0.8239, 0.9913], ["H", "2i", 0.4239, 0.15, 0.5691], ["H", "2i", 0.4839, 0.0825, 0.1977], ["S", "2i", 0.3646, 0.4488, 0.7242], ["S", "2i", 0.4793, 0.5666, 0.6449], ["I", "2i", 0.183, 0.0228, 0.8948]]}}, "measured": ["Measured at 298 K: a = 8.556 Å, b = 10.770 Å, c = 11.905 Å, α = 98.11°, β = 107.19° and γ = 96.45° (Zhu, Acta Crystallographica E, 2010; COD 2224675). The relaxed volume is 4.9% smaller. In the measured cell, the relaxed fractional coordinates put every atom but H within 0.08 Å of its measured place, and every H within 0.26 Å. A measured place of H is often rough, above all where it was found with X-rays, which hardly see H and put it too near the atom that it is bonded to."], "notes_on_the_results": {"notes": ["DFT reaches this structure both by itself and after a learned potential has taken the relaxation's first steps. No distortion of lower symmetry was looked for, except any that an order of spins or orbitals brings, so the crystal may be unstable against one.", "Through its 2 N and 2 I, Cu shares an edge with 1 Cu. That count leaves out C and S.", "The strongest bonds, judged by their lengths, form chains, and the shortest contact between those is H–H at 2.57 Å. Between atoms other than H it is C–N at 3.21 Å.", "The CuS in the mixture lies 8 meV per atom below a measured form, which is in space group P6_3/mmc (COD 9009723).", "No moments survive from a start with parallel spins.", "The band gap is indirect, from Γ to the zone-boundary point k = (0.5, −0.5, 0). The least direct gap lies at the zone-boundary point k = (0.5, −0.5, 0). Here k is in the reciprocal axes of the conventional cell."]}, "run_times": {"relaxation_and_ground_state": ["The learned potential PET-MAD, first guess at the structure, which DFT may not use (80 atoms): 1.7 min on 4 vCPUs (AMD EPYC).", "r²SCAN+rVV10 single point, 5 runs (80 atoms): from 16 s (18 k-points) to 47 s (64 k-points) on 16 vCPUs (AMD EPYC), summing to 2.7 min.", "r²SCAN+rVV10 relaxation, 4 runs (80 atoms): from 20 s (24 k-points, 2 steps) to 1.7 min (24 k-points, 14 steps) on 16 vCPUs (AMD EPYC), summing to 3.7 min.", "r²SCAN+rVV10 single point with band energies, 2 runs (80 atoms, 36 k-points): 38 s (bands at 31 k-points) and 1.7 min (bands at 117 k-points) on 16 vCPUs (AMD EPYC).", "r²SCAN+rVV10+SOC single point with band energies (80 atoms, 18 k-points, bands at 14 k-points): 70 s on 16 vCPUs (AMD EPYC).", "Together these used 2.7 vCPU-hours."]}}